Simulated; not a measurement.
{"formula": "Al2Sn2Se5", "space_group": "C2/m", "property": "refractive index and optical absorption", "method": {"name": "r²SCAN+rVV10 by independent particles, moved to HSE06's gap, without excitons, local fields, phonons or spin–orbit coupling", "program": "dft", "known_error": "In our tests on 54 crystals with direct gaps over 1.2 eV, it missed the refractive index measured below the gap by 3% on average, while Abbe numbers were about a quarter too high, and absorption near the edge was often only half the measured."}, "notes": ["Coordinates of k are in the reciprocal axes of the conventional cell."], "caution": "The crystal's structure or ground state is in some doubt; see the notes after the results.", "values": {"refractive_index_at_long_wavelengths": 2.97, "electronic_permittivity": 8.84, "refractive_index_at_589_nm": 3.61, "refractive_index_at_589_nm_by_polarisation": {"at 47° from c": 2.86, "at 19° from a": 3.87, "along b": 4.04}, "birefringence_at_long_wavelengths": 0.625, "birefringence_at_589_nm": 1.179, "abbe_number": null, "onset_of_direct_absorption_at_1_per_μm_eV": 1.48, "onset_above_band_gap_eV": 0.6, "onset_of_direct_absorption_at_10_per_μm_eV": 1.98, "direct_absorption_at_589_nm_per_μm": 14, "efficiency_of_an_ideal_solar_cell_0.5_μm_thick_by_direct_absorption_percent": 17.1}, "structure": {"cell": {"a": 15.021, "b": 3.971, "c": 9.963, "beta": 118.08}, "sites": [["Al", "4i", 0.2201, 0, 0.6006], ["Sn", "4i", 0.408, 0, 0.0961], ["Se", "2a", 0, 0, 0], ["Se", "4i", 0.2245, 0, 0.8334], ["Se", "4i", 0.3668, 0, 0.5567]], "relaxed_in": "r²SCAN+rVV10", "starting_structure": "a calculated one from the Alexandria database"}, "ground_state": {"method": "r²SCAN+rVV10", "program": "dft", "energy_above_hull_meV_per_atom": 134, "magnetic_order": "none"}, "notes_on_the_results": {"notes": ["Every transition is moved up by 0.22 eV, which makes the least direct gap 1.05 eV, as in HSE06. The band gap in HSE06 is 0.88 eV, and without phonons nothing is absorbed between the two.", "The transition across r²SCAN+rVV10's least direct gap, at the zone-boundary point k = (0, 0, 0.5), is weak: its Kane energy 2|p|²/m is 0.03 eV, as a mean over polarisations. The first transition at that point whose mean Kane energy is 1 eV or more lies 1.00 eV higher.", "Direct absorption that is under 1 per μm, but can still matter in a thick piece, begins at the least direct gap of 1.05 eV.", "Some polarisation reaches 1 per μm at 1.41 eV, and at 1.95 eV all of them do, a spread of 0.53 eV. The first polarisation lies at 31° from c and the last at 46° from c, 77° apart.", "Up to 8 eV, the mean ε₂, smoothed by 0.1 eV, has a peak of 13 at 3.0 eV.", "Light of 589 nm lies above the direct gap, so the index there is the real part of a complex one, which we haven't tested and which can change fast with the wavelength. The mean index doesn't rise from 656 nm to 486, where it is 3.69 and 3.43, so it has no Abbe number.", "Sunlight (AM1.5G) offers 52.1 mA/cm² above the band gap of 0.88 eV, of which a film 500 nm thick on a mirror, with no reflection at its front, absorbs 32.2 by direct transitions. With only the radiative loss of a perfect absorber with that gap, a film's efficiency would be 17.1%.", "The onsets share the error of HSE06's gap. In our tests on 27 semiconductors to which it gave under 1 eV, HSE06 missed the measured gap by 0.2 eV on average.", "The remaining notes are on the crystal's structure and ground state.", "At its size, the gap in r²SCAN+rVV10 is typically 20 to 40% too narrow, by our tests, and can be under half the real one."]}, "run_times": {"this_property": ["HSE06 single point with band energies (9 atoms, 81 k-points, bands at 8 k-points): 30 s on 16 vCPUs (AMD EPYC).", "r²SCAN+rVV10 single point with independent-particle optics (9 atoms, 144 k-points, 104 bands, k·p interpolation between the k-points): 71 s on 4 vCPUs (AMD EPYC).", "r²SCAN+rVV10 single point with independent-particle optics (9 atoms, 144 k-points, 1 k-point for the optics, 15 empty bands): 38 s on 4 vCPUs (AMD EPYC).", "Together these used 15 vCPU-minutes."]}}